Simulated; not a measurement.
{"formula": "Mo6Co6C", "space_group": "Fd-3m", "property": "Bader charges", "method": {"name": "r²SCAN, with Bader's analysis of the density", "program": "our DFT code", "known_error": "In our tests on over 100 crystals, our DFT code's and VASP's mean charges of an element differed by 0.01 e in the median, and by about 0.3 e at most, in perchlorates, where our DFT code's match a calculation with all the electrons."}, "notes": ["A Bader charge is not an oxidation state: in a salt it's usually smaller, and in an alloy it also counts how the atoms share the space.", "Our own script averages the atoms' charges, and gives any maximum of the density on a bond between two like atoms of a non-metal or metalloid to those atoms.", "Electrons between the atoms, as in an electride, count as an atom's unless the density has a maximum there.", "The remaining notes are on the crystal's structure and ground state.", "r²SCAN puts the magnetic metals Cr, Fe and Co too low in energy beside many of their compounds, so one that has been made can seem unstable, most of all where that element is among its competing phases.", "r²SCAN can give a metal moments that are too large, or that the real one lacks, and can choose the wrong order."], "structure": {"origin_choice": 2, "cell": {"a": 10.887}, "sites": [["Mo", "48f", 0.429, 0.125, 0.125], ["Co", "16c", 0, 0, 0], ["Co", "32e", 0.2051, 0.2051, 0.2051], ["C", "8b", 0.375, 0.375, 0.375]], "relaxed_in": "r²SCAN", "starting_structure": "a calculated one from the Materials Project"}, "values": {"mean_charges_e": {"Mo": 0.55, "Co": -0.29, "C": -1.58}, "mean_basin_volumes_Å3": {"Mo": 14.3, "Co": 11.0, "C": 9.5}}, "ground_state": {"method": "r²SCAN", "program": "our DFT code", "energy_above_hull_meV_per_atom": 33, "magnetic_order": "ferromagnetic"}, "run_times": {"this_property": ["Our DFT code, r²SCAN single point with Bader charges (26 atoms, 7×7×7 k-mesh, spin-polarised): 62 s on 16 vCPUs (AMD EPYC)."]}}